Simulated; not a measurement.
{"formula": "OsIBr3", "space_group": "Cc", "property": "effective masses", "method": {"name": "r²SCAN+rVV10 without spin–orbit coupling or phonons, as the bare bands' conductivity masses, averaged over each edge's carriers at 300 K", "program": "The DFT code and BoltzTraP2 26.3.1"}, "notes": ["A carrier's mass is the harmonic mean over directions.", "The distance to the next band is the least at one k-point, among the states within 0.1 eV of the edge.", "The masses are averaged over magnetic domains.", "Spin–orbit coupling on its heavy atoms can change the masses markedly.", "The moments are held in their order, which a real crystal may have lost at 300 K. Another order, even of nearly the same energy, can halve or double a heavy mass.", "The remaining notes are on the crystal's structure and ground state.", "The ground state's two gaps alone don't show whether spin–orbit coupling has inverted the bands.", "Without a U, the gap in r²SCAN+rVV10 of a compound with moments on an open d shell can be several times too narrow.", "The magnetic orders were compared without spin–orbit coupling, which is strong on Os, and can change which is lowest.", "r²SCAN+rVV10 can choose the wrong magnetic order, or give one to a crystal that really has none."], "caution": "Some of these results are doubtful; see the notes after them.", "values": {"electron_mass_mₑ": 4.2, "electron_masses_by_direction_mₑ": {"normal to the ab plane": 2.4, "along b": 4.5, "along a": 14}, "electron_density_of_states_mass_mₑ": 6.6, "effective_density_of_conduction_states_at_300_K_per_cm3": 4.3e+20, "distance_to_the_next_conduction_band_of_its_spin_eV": 0.02, "hole_mass_mₑ": 3.9, "hole_masses_by_direction_mₑ": {"at 3° from c": 1.8, "along b": 7.4, "at 3° from the normal to the bc plane": 14}, "hole_density_of_states_mass_mₑ": 7.6, "effective_density_of_valence_states_at_300_K_per_cm3": 5.2e+20, "distance_to_the_next_valence_band_of_its_spin_eV": 0.0}, "structure": {"cell": {"a": 7.417, "b": 15.155, "c": 6.348, "beta": 124.19}, "sites": [["Os", "4a", 0, 0.067, 0], ["I", "4a", 0.2565, 0.1824, 1.0041], ["Br", "4a", 0.221, 0.058, 0.4753], ["Br", "4a", 0.2571, 0.324, 0.4877], ["Br", "4a", 0.2717, 0.4438, 0.0229]], "relaxed_in": "r²SCAN+rVV10", "starting_structure": "a calculated one from the Alexandria database"}, "ground_state": {"method": "r²SCAN+rVV10", "program": "dft", "energy_above_hull_meV_per_atom": 52, "magnetic_order": "antiferromagnetic"}, "notes_on_the_results": {"notes": ["The gap of these bands, 0.23 eV, is well under HSE06's, 0.92, so their edges may be other states than the real ones, or have other shapes.", "The magnetic cell is twice as large as the crystal's primitive cell. That folds the bands, so the next band can be the same one, brought from another wavevector.", "The remaining notes are on the crystal's structure and ground state.", "In its magnetic order, a distortion strains the crystal by up to 0.9% and shifts atoms by up to 0.06 Å, which is averaged out in the structure that is given.", "By the formula's charges, its Os has four 5d electrons, and in an octahedron spin–orbit coupling usually leaves such an ion with no moment (J = 0). So the real crystal may well have no moments on Os, and no order of them. In our tests K₂OsBr₆ and Ba₂YIrO₆ kept their moments even with the coupling, though both are really non-magnetic (Warzanowski et al., doi:10.1103/PhysRevB.108.125120, 2023; and Hammerath et al., arXiv:1707.06027, 2017)."], "on_the_method": {"known_error": "We have no test on magnets or on bands as narrow as its electrons' and holes', whose masses depend strongly on the functional, and whose real carriers often hop as small polarons."}}, "run_times": {"this_property": ["r²SCAN+rVV10 single point with band energies, 6 runs (20 atoms, 168 k-points, spin-polarised): from 2.4 min (bands at 2 k-points) to 7.7 min (bands at 320 k-points) on 16 vCPUs (Intel Xeon), summing to 30 min.", "BoltzTraP2, band interpolation and Boltzmann transport (20 atoms, 16 bands, 564 irreducible k-points): 10 s on 4 vCPUs (AMD EPYC).", "Together these used 8.0 vCPU-hours."]}}